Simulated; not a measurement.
{"formula": "La11Y5O24", "space_group": "C2", "property": "electric field gradients and quadrupole couplings", "method": {"name": "r²SCAN", "program": "dft", "known_error": "In our tests on 74 crystals, 83 quadrupole couplings of various elements lay typically 10% from the measured ones, and within 25% four times in five, though small ones can be far off."}, "notes": ["The gradients are for atoms at rest. Vzz is the tensor's principal value of largest size. A coupling is the size of eQVzz/h, for the isotope's tabulated quadrupole moment Q (Stone, IAEA, INDC(NDS)-0833, 2021). A site's number counts its element's sites in the structure's order.", "The remaining notes are on the crystal's structure and ground state.", "The gap in r²SCAN is typically 20 to 30% too narrow, by our tests."], "caution": "Some of these results are doubtful; see the notes after them.", "structure": {"cell": {"a": 15.718, "b": 11.13, "c": 11.132, "beta": 134.73}, "sites": [["La", "2a", 0, 0, 0], ["La", "2a", 0, 0.4984, 0], ["La", "2b", 0, 0.937, 0.5], ["La", "4c", 0.2164, 0.4661, 0.4687], ["La", "4c", 0.22, 0.9683, 0.9707], ["La", "4c", 0.2474, 0.7151, 0.7157], ["La", "4c", 0.2494, 0.2198, 0.779], ["Y", "2b", 0, 0.4321, 0.5], ["Y", "4c", 0.0005, 0.2191, 0.7487], ["Y", "4c", 0.0018, 0.7154, 0.7498], ["O", "4c", 0.0895, 0.5838, 0.4798], ["O", "4c", 0.0953, 0.8442, 0.9792], ["O", "4c", 0.0965, 0.0921, 0.7115], ["O", "4c", 0.0962, 0.3439, 0.2123], ["O", "4c", 0.1237, 0.3587, 0.7713], ["O", "4c", 0.1267, 0.0831, 0.2828], ["O", "4c", 0.1263, 0.8492, 0.4712], ["O", "4c", 0.1269, 0.5836, 0.974], ["O", "4c", 0.1284, 0.3151, 0.5094], ["O", "4c", 0.1344, 0.1244, 0.0101], ["O", "4c", 0.1348, 0.6225, 0.2612], ["O", "4c", 0.1353, 0.8141, 0.7584]], "relaxed_in": "r²SCAN", "starting_structure": "a guess, made by putting other elements into another crystal's structure, and relaxing or resizing it with learned potentials"}, "values": {"sites": {"La1": {"Vzz_1e21_V_per_m2": 14.5, "asymmetry": 0.99, "isotope": "139La", "quadrupole_coupling_size_MHz": 72.2, "highest_NQR_line_MHz": 13.8}, "La2": {"Vzz_1e21_V_per_m2": -13.6, "asymmetry": 0.86, "Vzz_axis": "at 67° to its shortest bond (to O)", "isotope": "139La", "quadrupole_coupling_size_MHz": 67.7, "highest_NQR_line_MHz": 13.4}, "La3": {"Vzz_1e21_V_per_m2": 14.8, "asymmetry": 0.99, "isotope": "139La", "quadrupole_coupling_size_MHz": 73.7, "highest_NQR_line_MHz": 14.1}, "La4": {"Vzz_1e21_V_per_m2": 13.7, "asymmetry": 0.92, "Vzz_axis": "at 28° to its shortest bond (to O)", "isotope": "139La", "quadrupole_coupling_size_MHz": 68.4, "highest_NQR_line_MHz": 13.3}, "La5": {"Vzz_1e21_V_per_m2": 14.0, "asymmetry": 0.97, "Vzz_axis": "at 79° to its shortest bond (to O)", "isotope": "139La", "quadrupole_coupling_size_MHz": 69.8, "highest_NQR_line_MHz": 13.4}, "La6": {"Vzz_1e21_V_per_m2": -15.2, "asymmetry": 0.95, "Vzz_axis": "at 47° to its shortest bond (to O)", "isotope": "139La", "quadrupole_coupling_size_MHz": 75.8, "highest_NQR_line_MHz": 14.7}, "La7": {"Vzz_1e21_V_per_m2": -16.8, "asymmetry": 0.7, "Vzz_axis": "at 42° to its shortest bond (to O)", "isotope": "139La", "quadrupole_coupling_size_MHz": 83.8, "highest_NQR_line_MHz": 17.0}, "Y1": {"Vzz_1e21_V_per_m2": -6.33, "asymmetry": 0.78}, "Y2": {"Vzz_1e21_V_per_m2": 12.1, "asymmetry": 0.11}, "Y3": {"Vzz_1e21_V_per_m2": 11.3, "asymmetry": 0.19}, "O1": {"Vzz_1e21_V_per_m2": 1.84, "asymmetry": 0.86, "isotope": "17O", "quadrupole_coupling_size_MHz": 1.14, "highest_NQR_line_MHz": 0.309}, "O2": {"Vzz_1e21_V_per_m2": 1.93, "asymmetry": 0.15, "isotope": "17O", "quadrupole_coupling_size_MHz": 1.2, "highest_NQR_line_MHz": 0.357}, "O3": {"Vzz_1e21_V_per_m2": 1.69, "asymmetry": 0.16, "isotope": "17O", "quadrupole_coupling_size_MHz": 1.05, "highest_NQR_line_MHz": 0.313}, "O4": {"Vzz_1e21_V_per_m2": 1.8, "asymmetry": 0.18, "isotope": "17O", "quadrupole_coupling_size_MHz": 1.12, "highest_NQR_line_MHz": 0.333}, "O5": {"Vzz_1e21_V_per_m2": 2.26, "asymmetry": 0.09, "isotope": "17O", "quadrupole_coupling_size_MHz": 1.4, "highest_NQR_line_MHz": 0.419}, "O6": {"Vzz_1e21_V_per_m2": 2.02, "asymmetry": 0.04, "isotope": "17O", "quadrupole_coupling_size_MHz": 1.25, "highest_NQR_line_MHz": 0.376}, "O7": {"Vzz_1e21_V_per_m2": 1.78, "asymmetry": 0.19, "isotope": "17O", "quadrupole_coupling_size_MHz": 1.1, "highest_NQR_line_MHz": 0.328}, "O8": {"Vzz_1e21_V_per_m2": 1.73, "asymmetry": 0.19, "isotope": "17O", "quadrupole_coupling_size_MHz": 1.07, "highest_NQR_line_MHz": 0.319}, "O9": {"Vzz_1e21_V_per_m2": 1.55, "asymmetry": 0.74, "isotope": "17O", "quadrupole_coupling_size_MHz": 0.958, "highest_NQR_line_MHz": 0.264}, "O10": {"Vzz_1e21_V_per_m2": 1.83, "asymmetry": 0.2, "isotope": "17O", "quadrupole_coupling_size_MHz": 1.13, "highest_NQR_line_MHz": 0.337}, "O11": {"Vzz_1e21_V_per_m2": 1.61, "asymmetry": 0.24, "isotope": "17O", "quadrupole_coupling_size_MHz": 0.997, "highest_NQR_line_MHz": 0.296}, "O12": {"Vzz_1e21_V_per_m2": 1.76, "asymmetry": 0.31, "isotope": "17O", "quadrupole_coupling_size_MHz": 1.09, "highest_NQR_line_MHz": 0.32}}}, "ground_state": {"method": "r²SCAN", "program": "dft", "energy_above_hull_meV_per_atom": 26, "magnetic_order": "none"}, "notes_on_the_results": {"notes": ["Where the asymmetry is near 1, Vzz's sign and axis say little."]}, "run_times": {"this_property": ["r²SCAN single point with electric field gradients (40 atoms, 4×4×4 k-mesh): 37 s on 16 vCPUs (Intel Xeon)."]}}